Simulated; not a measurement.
{"formula": "CrPd12Sn3", "space_group": "P4/mmm", "property": "altermagnetism and spin splitting", "method": {"name": "r²SCAN", "program": "dft", "known_error": "Its classing of a given order agreed with a second analysis for all 137 antiferromagnets in our tests, so it is as sure as the calculated order and structure."}, "notes": ["In the calculated order, spins are opposed in all of the Cr–Cr pairs at 3.99 Å and in none at 5.64 Å. The real crystal's pattern can be another.", "The values leave out spin–orbit coupling.", "The remaining notes are on the crystal's structure and ground state.", "r²SCAN puts the magnetic metals Cr, Fe and Co too low in energy beside many of their compounds, so one that has been made can seem unstable, most of all where that element is among its competing phases.", "r²SCAN can give a metal moments that are too large, or that the real one lacks, and can choose the wrong order."], "structure": {"cell": {"a": 3.989, "c": 15.805}, "sites": [["Cr", "1a", 0, 0, 0], ["Pd", "1c", 0.5, 0.5, 0], ["Pd", "1d", 0.5, 0.5, 0.5], ["Pd", "2h", 0.5, 0.5, 0.2464], ["Pd", "4i", 0, 0.5, 0.1202], ["Pd", "4i", 0, 0.5, 0.3729], ["Sn", "1b", 0, 0, 0.5], ["Sn", "2g", 0, 0, 0.2462]], "relaxed_in": "r²SCAN", "starting_structure": "a calculated one from the Alexandria database"}, "values": {"is_altermagnet": false, "largest_spin_moment_within_a_sphere_μB": 3.37}, "ground_state": {"method": "r²SCAN", "program": "dft", "energy_above_hull_meV_per_atom": 15, "magnetic_order": "antiferromagnetic"}, "notes_on_the_results": {"notes": ["It isn't an altermagnet, since a translation takes one spin's atoms to the other's, which makes the two spins' bands the same at every k-point. None of the orders that were searched is one."]}}